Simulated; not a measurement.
{"series": "recombinative desorption, as the face changes (reaction: Cl* + H* → HCl(g); crystal: GaP; cover of the other sites: none)", "what_changes": "the face", "about": "These values are gathered from the members' own records, and the series may have further members that aren't given here. A pair of members is compared in the methods that have both. The methods disagree on it if two put it in opposite orders, each by more than any stated margin, and it's otherwise too close to tell if one is within that margin. Signs are counted likewise. A percentage is null where the mean size is within the margin. Agreement between methods doesn't show that they're right.", "quantities": [{"quantity": "the largest rise on the whole way from the reactants to the products, any desorption included, in eV", "methods_and_checks": ["Plane-wave PAW DFT on slabs in VASP 6.6.1, with no zero-point terms. A learned potential proposed the structures, r²SCAN+rVV10 converged them, and any other method is a single point on those. This sort of step missed our check against measurements. Against 6 measured barriers to the desorption of H₂ from Si, Ge and diamond, and of HCl and HBr from Ge, with zero-point terms added and the lowest of our mechanisms for each, r²SCAN+rVV10 was off by 0.33 eV on average (15% of their mean size), and too high in 4. On the same structures the error was 0.34 eV (15%) in HSE06-D3(BJ), 0.43 eV (19%) in rev-vdW-DF2, 0.49 eV (21%) in RPBE. Of 8 differences over 0.3 eV between those cases, r²SCAN+rVV10 had the right sign in 8, and was off by 0.63 eV (39%) on average. Most of the references rest on desorption peaks with an assumed prefactor, and are uncertain by about 15%. The largest misses, on diamond, are each for one mechanism. These checks, and any counts of repeated searches, are from calculations in our DFT code, another code. On our DFT code's structures for 81 cases, VASP's barriers and energies differed from that code's by a mean 0.016 eV in r²SCAN+rVV10 (1.4% of their mean size), by 0.009 eV or less in HSE06-D3(BJ) and RPBE (under 1%), and by 0.031 eV in rev-vdW-DF2 (3%). In the 38 quickest of 64 cases that were repeated whole, r²SCAN+rVV10's values differed by a median 0.013 eV (1%). But three of those searches ended with another path or site, and had values up to fourfold, or 1.5 eV, apart. RPBE has no dispersion term, so can put a state that dispersion binds, as it does a large adsorbed molecule, far too high. The methods' agreement is therefore also counted without it."], "members": [{"member": "(001)-2×4 with mixed dimers, at the two atoms of one dimer (Ga–Cl and P–H)", "note": "No saddle was found.", "r²SCAN+rVV10": 1.71, "HSE06-D3(BJ)": 1.71, "rev-vdW-DF2": 1.52, "RPBE": 1.24}, {"member": "(110), at two bonded surface atoms (Ga–Cl and P–H)", "r²SCAN+rVV10": 1.59, "HSE06-D3(BJ)": 1.62, "rev-vdW-DF2": 1.44, "RPBE": 1.36}], "agreement": {"margin": 0.03, "all methods but RPBE": {"on_each_member's_sign": {"agree": 2, "disagree": 0}, "on_each_pair's_order": {"agree": 1, "disagree": 0}}, "all methods": {"on_each_member's_sign": {"agree": 2, "disagree": 0}, "on_each_pair's_order": {"agree": 0, "disagree": 1}}, "HSE06-D3(BJ) against r²SCAN+rVV10": {"on_each_member's_sign": {"agree": 2, "disagree": 0}, "on_each_pair's_order": {"agree": 1, "disagree": 0}, "mean_difference": 0.015, "mean_absolute_difference_as_percent_of_the_mean_size": 0.9, "mean_absolute_difference_in_changes_between_members_as_percent_of_their_mean_size": 25.0}, "rev-vdW-DF2 against r²SCAN+rVV10": {"on_each_member's_sign": {"agree": 2, "disagree": 0}, "on_each_pair's_order": {"agree": 1, "disagree": 0}, "mean_difference": -0.17, "mean_absolute_difference_as_percent_of_the_mean_size": 10.3, "mean_absolute_difference_in_changes_between_members_as_percent_of_their_mean_size": 33.3}, "RPBE against r²SCAN+rVV10": {"on_each_member's_sign": {"agree": 2, "disagree": 0}, "on_each_pair's_order": {"agree": 0, "disagree": 1}, "mean_difference": -0.35, "mean_absolute_difference_as_percent_of_the_mean_size": 21.2, "mean_absolute_difference_in_changes_between_members_as_percent_of_their_mean_size": 200.0}}}, {"quantity": "the reaction energy, in eV", "methods_and_checks": ["Plane-wave PAW DFT on slabs in VASP 6.6.1, with no zero-point terms. A learned potential proposed the structures, r²SCAN+rVV10 converged them, and any other method is a single point on those. This sort of step missed our check against measurements. Against 6 measured barriers to the desorption of H₂ from Si, Ge and diamond, and of HCl and HBr from Ge, with zero-point terms added and the lowest of our mechanisms for each, r²SCAN+rVV10 was off by 0.33 eV on average (15% of their mean size), and too high in 4. On the same structures the error was 0.34 eV (15%) in HSE06-D3(BJ), 0.43 eV (19%) in rev-vdW-DF2, 0.49 eV (21%) in RPBE. Of 8 differences over 0.3 eV between those cases, r²SCAN+rVV10 had the right sign in 8, and was off by 0.63 eV (39%) on average. Most of the references rest on desorption peaks with an assumed prefactor, and are uncertain by about 15%. The largest misses, on diamond, are each for one mechanism. These checks, and any counts of repeated searches, are from calculations in our DFT code, another code. On our DFT code's structures for 81 cases, VASP's barriers and energies differed from that code's by a mean 0.016 eV in r²SCAN+rVV10 (1.4% of their mean size), by 0.009 eV or less in HSE06-D3(BJ) and RPBE (under 1%), and by 0.031 eV in rev-vdW-DF2 (3%). In the 38 quickest of 64 cases that were repeated whole, r²SCAN+rVV10's values differed by a median 0.013 eV (1%). But three of those searches ended with another path or site, and had values up to fourfold, or 1.5 eV, apart. RPBE has no dispersion term, so can put a state that dispersion binds, as it does a large adsorbed molecule, far too high. The methods' agreement is therefore also counted without it."], "members": [{"member": "(001)-2×4 with mixed dimers, at the two atoms of one dimer (Ga–Cl and P–H)", "r²SCAN+rVV10": 1.71, "HSE06-D3(BJ)": 1.71, "rev-vdW-DF2": 1.52, "RPBE": 1.24}, {"member": "(110), at two bonded surface atoms (Ga–Cl and P–H)", "r²SCAN+rVV10": 1.59, "HSE06-D3(BJ)": 1.62, "rev-vdW-DF2": 1.44, "RPBE": 0.97}], "agreement": {"margin": 0.03, "all methods but RPBE": {"on_each_member's_sign": {"agree": 2, "disagree": 0}, "on_each_pair's_order": {"agree": 1, "disagree": 0}}, "all methods": {"on_each_member's_sign": {"agree": 2, "disagree": 0}, "on_each_pair's_order": {"agree": 1, "disagree": 0}}, "HSE06-D3(BJ) against r²SCAN+rVV10": {"on_each_member's_sign": {"agree": 2, "disagree": 0}, "on_each_pair's_order": {"agree": 1, "disagree": 0}, "mean_difference": 0.015, "mean_absolute_difference_as_percent_of_the_mean_size": 0.9, "mean_absolute_difference_in_changes_between_members_as_percent_of_their_mean_size": 25.0}, "rev-vdW-DF2 against r²SCAN+rVV10": {"on_each_member's_sign": {"agree": 2, "disagree": 0}, "on_each_pair's_order": {"agree": 1, "disagree": 0}, "mean_difference": -0.17, "mean_absolute_difference_as_percent_of_the_mean_size": 10.3, "mean_absolute_difference_in_changes_between_members_as_percent_of_their_mean_size": 33.3}, "RPBE against r²SCAN+rVV10": {"on_each_member's_sign": {"agree": 2, "disagree": 0}, "on_each_pair's_order": {"agree": 1, "disagree": 0}, "mean_difference": -0.545, "mean_absolute_difference_as_percent_of_the_mean_size": 33.0, "mean_absolute_difference_in_changes_between_members_as_percent_of_their_mean_size": 125.0}}}]}